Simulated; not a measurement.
{"fragment": "cyclo[C(C)CHCHCHCH]", "formula": "C6H4", "face": "δ-Ni₂Si(100)", "about": "Part of a network of reactions for the thermal atomic layer deposition of Ni2Si on itself. The slab was cut from the crystal at rev-vdW-DF2's lattice (a = 5.016, b = 3.715, c = 7.040 Å), and is 6.9 Å thick, with its lowest 44% of atoms held and Ni outermost. In rev-vdW-DF2 it had the lowest surface energy, by only 1 to 3%, of 57 endings of 9 low-index faces that aren't polar, each in its smallest cell, at chemical potentials midway between those of the film's equilibria with its two neighbouring solids. In rev-vdW-DF2's tests of this slab with Cl, CO and an adatom, a finer k-mesh than the energies' moved an energy of adsorption by up to 0.007 eV (0.5%), a wider cell (where the site was the same) by 0.009 eV (0.7%), and more held layers by 0.07 eV (5.0%), where the percentages are of those energies' mean size. The film is taken to be this form of the crystal, though it may grow in another, or be amorphous.", "method": "Plane-wave PAW DFT. rev-vdW-DF2 made the structures and vibrations, from starts that learned potentials proposed, and r²SCAN+rVV10, optB88-vdW and RPBE are single points on those structures. optB88-vdW is close kin to rev-vdW-DF2, so their agreement shows little, and RPBE has no dispersion, so it binds large fragments too weakly. A star marks what is adsorbed. Each fragment is alone in its cell on a clean face, where a film that grows is crowded and rough. Energies are electronic, with no zero-point energy unless they say so. The slab is Ni48Si24, with its lowest 32 atoms held, in a cell of 1.05 nm² by 22.5 Å, with a dipole correction. Its k-mesh is 2×2 shifted for structures and 3×3 for energies, which are extrapolated from a Gaussian smearing of 0.2 eV. Each energy had a search for lower electronic states. rev-vdW-DF2's also tested for a magnet, and the other methods have spin only where it found one. Free molecules and solids were relaxed in rev-vdW-DF2 too, in cells and meshes of their own, and each method has one cutoff for them and the slab. Atoms count as bonded within 1.22 times the sum of their covalent radii plus 0.1 Å, and hollows of different stacking aren't told apart. Wavenumbers are with the slab held still, so by the reduced mass the stretch of a bond to one of its atoms is too low, by up to about half where that atom is much the lighter.", "search": "The learned potential PET-MAD relaxed 112 starts, which were made by docking it at random sites. It then tried 96 changes to the lowest. Another learned potential relaxed 144 more starts. DFT relaxed 2 of the proposed structures.", "known_errors": ["Against 9 binding energies of H, O and small molecules on Ru, Rh and Ir, derived from measurements, the mean absolute error was 0.33 eV (29% of the mean size) in rev-vdW-DF2, 0.49 (43%) in r²SCAN+rVV10, 0.33 (29%) in optB88-vdW and 0.29 (25%) in RPBE. In rev-vdW-DF2, all of them were too strong. RPBE's error is mostly that of NH₃ and two alkanes, which it binds too weakly or not at all. In rev-vdW-DF2, 7 differences between them of over 0.2 eV (0.61 on average) were 25% off, and 100% had the right sign. So rev-vdW-DF2 missed our pass mark (0.2 eV and 25%, with differences under 50% off and 85% right in sign). Trends between faces are barely tested. No measured case had a halogen, a precursor or a large ligand, or was on Mo or a compound.", "A random 75 early fragments were searched again, about three times as hard and from another seed. In rev-vdW-DF2 that found a state over 0.1 eV lower (3% of a mean formation energy) in 6 of them, by at most 0.8 eV. The larger ones among them had had about 50 to 65 starts on PET-MAD, where later ones have 112."], "first_starts_that_became_something_else_on_PET-MAD": {"cyclo[C(C)CHCCHCH]* + H*": 2}, "formation_energy_eV": {"reaction": "6 CH4(g) → cyclo[C(C)CHCHCHCH]* + 10 H2(g)", "rev-vdW-DF2": 6.97, "r²SCAN+rVV10": 7.76, "optB88-vdW": 7.08, "RPBE": 8.87, "range": "1.90 eV, 25% of their mean size (0.79 eV without RPBE)", "signs": "agree"}, "in_rev-vdW-DF2": {"bonded": "C to 2 Ni and 1 Si; C to 1 Si; C to 1 Ni (×4)", "bonds_to_the_slab_Å": {"C1–Ni(s)": [1.85, 1.9], "C1–Si(s)": [2.08], "C2–Si(s)": [2.42], "C3–Ni(s)": [2.06], "C5–Ni(s)": [2.09], "C7–Ni(s)": [2.24], "C9–Ni(s)": [2.06]}, "own_bonds_Å": {"C1–C2": 1.39, "C2–C3": 1.47, "C3–C5": 1.42, "C5–C7": 1.46, "C2–C9": 1.48, "C7–C9": 1.41}, "bader_charge_e": -0.9, "bader_charges_e": {"C1": -0.7, "C2": -0.07, "C3": -0.11, "C5": -0.1, "C7": -0.09, "C9": -0.11}, "work_function_eV": {"clean": 4.95, "with_it": 4.51}, "d_band_centre_of_the_bonded_atoms_when_clean_eV": -1.48, "largest_move_of_a_slab_atom_Å": 0.44, "wavenumbers_cm-1": "100 181 239 249 296 336 427 531 559 610 730 735 747 777 793 850 893 977 1012 1036 1127 1234 1303 1315 1393 1397 3107 3115 3123 3135", "structure_Å": "C1 0.00 0.00 0.89; C2 0.92 -0.83 1.52; C3 0.68 -2.24 1.90; H4 -0.30 -2.62 2.19; C5 1.94 -2.85 2.09; H6 2.12 -3.83 2.54; C7 2.98 -1.85 1.89; H8 4.03 -2.00 2.14; C9 2.38 -0.60 1.60; H10 2.81 0.39 1.77; Si(s) 0.75 -0.76 -0.90; Ni(s) 0.15 1.41 -0.37; Ni(s) -1.62 -0.31 0.05; Ni(s) 1.24 -3.14 0.14; Ni(s) 3.00 -1.22 -0.26"}, "run_times": ["a search for a fragment's poses with the learned potential PET-MAD (82 atoms): 548 s on 16 vCPUs (AMD EPYC).", "relaxations with a learned potential, and not DFT (82 atoms): 29 s on one shared H100.", "rev-vdW-DF2 relaxation of a slab, 3 runs (72 to 82 atoms): 23 to 115 s each on 16 vCPUs (AMD EPYC).", "rev-vdW-DF2 single point on a slab, with a search for lower electronic states, 3 runs (72 to 82 atoms): 21 to 747 s each on 16 vCPUs (AMD EPYC, Intel Xeon).", "r²SCAN+rVV10 single point on a slab, with a search for lower electronic states, 2 runs (72 to 82 atoms): 89 to 137 s each on 16 vCPUs (AMD EPYC).", "optB88-vdW single point on a slab, with a search for lower electronic states, 2 runs (72 to 82 atoms): 32 to 117 s each on 16 vCPUs (AMD EPYC, Intel Xeon).", "RPBE single point on a slab, with a search for lower electronic states, 2 runs (72 to 82 atoms): 26 to 99 s each on 16 vCPUs (AMD EPYC, Intel Xeon).", "rev-vdW-DF2 force constants of an adsorbate by finite differences in the DFT code, 2 runs (82 atoms): 358 to 434 s each on 16 vCPUs (AMD EPYC)."]}